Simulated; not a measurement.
{"series": "Capture at the (+2/+1) level of v_O in wurtzite ZnO, alone and with a neighbouring defect", "what_changes": "the neighbour", "about": "These values are gathered from the members' own records, and the series may have further members that aren't given here. A pair of members is compared in the methods that have both. The methods disagree on it if two put it in opposite orders, each by more than any stated margin, and it's otherwise too close to tell if one is within that margin. Signs are counted likewise. A percentage is null where the mean size is within the margin. Agreement between methods doesn't show that they're right.", "quantities": [{"quantity": "the level above the valence band, in eV", "methods_and_checks": ["DFT, in supercells of 120 to 224 sites, with the screened hybrid HSE06, r²SCAN with 1/ε∞ of exact exchange (DD-r²SCAN), the middle-range hybrid HISS and plain r²SCAN. Each has its own band edges and its own curves, along the line between the two charges' minima. A small v is a vacancy. HSE06's levels passed their lab check, missing 55 measured ones, mostly in Si, Ge and GaN, by 0.13 eV on average (10% of the gap), while HISS's and r²SCAN's failed it. HSE06's differences within a host missed by 0.14 eV, nearly their own mean size, its only three in oxides were about 0.4 eV too shallow, and no gate oxide or silicon nitride was checked."], "members": [{"member": "v_O", "note": "+1 is never the stable charge.", "HSE06": 1.91, "DD-r²SCAN": 2.4, "HISS": 2.55}, {"member": "v_O–v_O", "note": "+1 is never the stable charge.", "HSE06": 2.05, "DD-r²SCAN": 2.55, "HISS": 2.69, "r²SCAN": 1.12}, {"member": "N_O–v_O", "note": "It's outside the gap in r²SCAN.", "DD-r²SCAN": 1.08, "HISS": 1.1, "r²SCAN": -0.12}, {"member": "F_O–v_O", "note": "+2 is never the stable charge. Its own record has further notes. It's outside the gap in r²SCAN.", "HSE06": 0.86, "DD-r²SCAN": 1.41, "HISS": 1.51, "r²SCAN": -0.07}, {"member": "Mg_Zn–v_O", "note": "+1 is never the stable charge. Its own record has further notes.", "HSE06": 2.05, "HISS": 2.69}, {"member": "Al_Zn–v_O", "note": "+2 is never the stable charge. Its own record has further notes.", "HSE06": 1.44, "DD-r²SCAN": 1.97, "HISS": 2.09}, {"member": "S_O–v_O", "note": "+1 is never the stable charge. Its own record has further notes.", "HSE06": 1.94, "DD-r²SCAN": 2.44, "HISS": 2.59, "r²SCAN": 1.0}, {"member": "Cu_Zn–v_O", "HSE06": 1.63, "DD-r²SCAN": 2.21, "HISS": 2.07}, {"member": "Ga_Zn–v_O", "note": "+2 is never the stable charge. Its own record has further notes. It's outside the gap in r²SCAN.", "HSE06": 0.82, "DD-r²SCAN": 1.4, "HISS": 1.47, "r²SCAN": -0.04}, {"member": "Ag_Zn–v_O", "note": "Its own record has further notes. It's outside the gap in r²SCAN.", "DD-r²SCAN": 0.64, "HISS": 0.59, "r²SCAN": -0.45}, {"member": "In_Zn–v_O", "note": "+2 is never the stable charge. Its own record has further notes. It's outside the gap in r²SCAN.", "HSE06": 0.52, "DD-r²SCAN": 1.05, "HISS": 1.09, "r²SCAN": -0.27}]}, {"quantity": "the mean of the two charges' relaxation energies, in eV", "methods_and_checks": ["DFT, in supercells of 120 to 224 sites, with the screened hybrid HSE06, r²SCAN with 1/ε∞ of exact exchange (DD-r²SCAN), the middle-range hybrid HISS and plain r²SCAN. Each has its own band edges and its own curves, along the line between the two charges' minima. A small v is a vacancy. These missed their lab check: 20 in HSE06, mostly in GaN, were too large by 0.17 eV on average (53% of their mean), as an offset and not a factor, though changes within a host were good to 28%."], "members": [{"member": "v_O", "note": "+1 is never the stable charge. HSE06's, DD-r²SCAN's, HISS's and r²SCAN's rest on an extended curve.", "HSE06": 1.14, "DD-r²SCAN": 1.17, "HISS": 1.16, "r²SCAN": 0.98}, {"member": "v_O–v_O", "note": "+1 is never the stable charge. HSE06's, DD-r²SCAN's, HISS's and r²SCAN's rest on an extended curve.", "HSE06": 1.08, "DD-r²SCAN": 1.12, "HISS": 1.09, "r²SCAN": 0.96}, {"member": "N_O–v_O", "note": "r²SCAN's rests on an extended curve.", "HSE06": 0.68, "DD-r²SCAN": 0.76, "HISS": 0.85}, {"member": "F_O–v_O", "note": "+2 is never the stable charge. Its own record has further notes. r²SCAN's rests on an extended curve.", "HSE06": 1.1, "DD-r²SCAN": 1.19, "HISS": 1.28, "r²SCAN": 0.89}, {"member": "Mg_Zn–v_O", "note": "+1 is never the stable charge. Its own record has further notes. HSE06's, HISS's and r²SCAN's rest on an extended curve.", "HSE06": 1.19, "HISS": 1.31}, {"member": "Al_Zn–v_O", "note": "+2 is never the stable charge. Its own record has further notes.", "HSE06": 0.99, "DD-r²SCAN": 1.07, "HISS": 1.17, "r²SCAN": 0.83}, {"member": "S_O–v_O", "note": "+1 is never the stable charge. Its own record has further notes. HSE06's, DD-r²SCAN's, HISS's and r²SCAN's rest on an extended curve.", "HSE06": 1.19, "DD-r²SCAN": 1.24, "HISS": 1.3}, {"member": "Cu_Zn–v_O", "HSE06": 0.84, "DD-r²SCAN": 0.88, "HISS": 0.95}, {"member": "Ga_Zn–v_O", "note": "+2 is never the stable charge. Its own record has further notes. r²SCAN's rests on an extended curve.", "DD-r²SCAN": 1.18, "HISS": 1.27, "r²SCAN": 0.91}, {"member": "Ag_Zn–v_O", "note": "Its own record has further notes. HSE06's and r²SCAN's rest on an extended curve.", "HSE06": 0.89, "DD-r²SCAN": 0.9}, {"member": "In_Zn–v_O", "note": "+2 is never the stable charge. Its own record has further notes. r²SCAN's rests on an extended curve.", "HSE06": 0.91, "DD-r²SCAN": 0.98, "HISS": 1.07, "r²SCAN": 0.68}]}, {"quantity": "the classical barrier to capturing an electron, in eV, where the level is in the gap and the curves give one under 2.5", "methods_and_checks": ["DFT, in supercells of 120 to 224 sites, with the screened hybrid HSE06, r²SCAN with 1/ε∞ of exact exchange (DD-r²SCAN), the middle-range hybrid HISS and plain r²SCAN. Each has its own band edges and its own curves, along the line between the two charges' minima. A small v is a vacancy. These missed their lab check: half of 16 in HSE06 were 0.12 to 2.3 eV where the measured activation energy is under 0.09, so a high one doesn't show that the real capture is slow."], "members": [{"member": "v_O", "note": "+1 is never the stable charge. HSE06's, DD-r²SCAN's, HISS's and r²SCAN's rest on an extended curve.", "HSE06": 0.04, "DD-r²SCAN": 0.0, "HISS": 0.0}, {"member": "v_O–v_O", "note": "+1 is never the stable charge. HSE06's, DD-r²SCAN's, HISS's and r²SCAN's rest on an extended curve.", "HSE06": 0.07, "DD-r²SCAN": 0.01, "HISS": 0.01}, {"member": "N_O–v_O"}, {"member": "F_O–v_O", "note": "+2 is never the stable charge. Its own record has further notes."}, {"member": "Mg_Zn–v_O", "note": "+1 is never the stable charge. Its own record has further notes. HSE06's, HISS's and r²SCAN's rest on an extended curve.", "HSE06": 0.08, "HISS": 0.04}, {"member": "Al_Zn–v_O", "note": "+2 is never the stable charge. Its own record has further notes. HSE06's, DD-r²SCAN's and HISS's rest on an extended curve.", "HSE06": 0.01, "DD-r²SCAN": 0.05, "HISS": 0.03, "r²SCAN": 0.0}, {"member": "S_O–v_O", "note": "+1 is never the stable charge. Its own record has further notes. HSE06's, DD-r²SCAN's, HISS's and r²SCAN's rest on an extended curve.", "HSE06": 0.06, "DD-r²SCAN": 0.02, "HISS": 0.03}, {"member": "Cu_Zn–v_O", "HSE06": 0.01, "DD-r²SCAN": 0.03, "HISS": 0.07}, {"member": "Ga_Zn–v_O", "note": "+2 is never the stable charge. Its own record has further notes."}, {"member": "Ag_Zn–v_O", "note": "Its own record has further notes."}, {"member": "In_Zn–v_O", "note": "+2 is never the stable charge. Its own record has further notes."}]}, {"quantity": "the classical barrier to capturing a hole, in eV, where the level is in the gap and the curves give one under 2.5", "methods_and_checks": ["DFT, in supercells of 120 to 224 sites, with the screened hybrid HSE06, r²SCAN with 1/ε∞ of exact exchange (DD-r²SCAN), the middle-range hybrid HISS and plain r²SCAN. Each has its own band edges and its own curves, along the line between the two charges' minima. A small v is a vacancy. These missed their lab check: half of 16 in HSE06 were 0.12 to 2.3 eV where the measured activation energy is under 0.09, so a high one doesn't show that the real capture is slow."], "members": [{"member": "v_O", "note": "+1 is never the stable charge.", "r²SCAN": 0.0}, {"member": "v_O–v_O", "note": "+1 is never the stable charge. DD-r²SCAN's rests on an extended curve.", "r²SCAN": 0.0}, {"member": "N_O–v_O", "HSE06": 0.0, "DD-r²SCAN": 0.06, "HISS": 0.03}, {"member": "F_O–v_O", "note": "+2 is never the stable charge. Its own record has further notes. DD-r²SCAN's rests on an extended curve.", "HSE06": 0.01, "DD-r²SCAN": 0.02, "HISS": 0.01}, {"member": "Mg_Zn–v_O", "note": "+1 is never the stable charge. Its own record has further notes.", "r²SCAN": 0.0}, {"member": "Al_Zn–v_O", "note": "+2 is never the stable charge. Its own record has further notes.", "HSE06": 0.05, "r²SCAN": 0.06}, {"member": "S_O–v_O", "note": "+1 is never the stable charge. Its own record has further notes.", "r²SCAN": 0.01}, {"member": "Cu_Zn–v_O", "note": "HSE06's, DD-r²SCAN's and HISS's rest on an extended curve."}, {"member": "Ga_Zn–v_O", "note": "+2 is never the stable charge. Its own record has further notes. DD-r²SCAN's rests on an extended curve.", "HSE06": 0.02, "DD-r²SCAN": 0.01, "HISS": 0.01}, {"member": "Ag_Zn–v_O", "note": "Its own record has further notes. DD-r²SCAN's rests on an extended curve.", "DD-r²SCAN": 0.02, "HISS": 0.04}, {"member": "In_Zn–v_O", "note": "+2 is never the stable charge. Its own record has further notes. DD-r²SCAN's rests on an extended curve.", "HSE06": 0.04, "DD-r²SCAN": 0.0, "HISS": 0.0}]}]}